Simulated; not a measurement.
{"formula": "LiCaAlF6", "space_group": "P-31c", "property": "relaxed structure and ground state", "method": {"name": "PBE0", "program": "dft", "in_general": "The crystal is relaxed with density functional theory in a plane-wave PAW code, using PBE0, a hybrid functional with a quarter of exact exchange, with spin. DFT starts from a learned potential's guess (PET-MAD or PET-OMat) where that lies near the starting structure, and from the starting structure too where the guess goes far. A few collinear magnetic orders are tried wherever a moment survives, and the relaxation keeps the starting symmetry unless such an order lowers it. All this is at 0 K, for perfectly ordered crystals, without zero-point energy, spin–orbit coupling, a Hubbard U or long-range dispersion forces. Here r²SCAN relaxes each crystal first and searches its magnetic orders. PBE0 then relaxes it again on a coarser k-mesh, and its energy is corrected to the usual mesh by the change that r²SCAN shows between the two. In HSE06, where we tested it, that leaves an error of about 2 meV per atom in an insulator, and up to 20 in a metal. Where both functionals give a crystal no moments and a gap of over 0.15 eV, and r²SCAN shows that the coarser mesh displaces its structure, that is corrected in the same way."}, "values": {"volume_Å3_per_atom": 11.73, "density_g_per_cm3": 2.96, "formation_energy_eV_per_atom": -3.752, "band_gap_eV": 10.89, "least_direct_gap_eV": 10.93, "magnetic_order": "none"}, "structure": {"cell": {"a": 5.016, "c": 9.687}, "sites": [["Li", "2c", "1/3", "2/3", 0.25], ["Ca", "2b", 0, 0, 0], ["Al", "2d", "2/3", "1/3", 0.25], ["F", "12i", 0.0307, 0.3762, 0.6438]], "relaxed_in": "PBE0", "starting_structure": "a measured one from the Crystallography Open Database", "before_relaxation": {"space_group": "P-31c", "cell": {"a": 5.007, "c": 9.642}, "sites": [["Li", "2c", "1/3", "2/3", 0.25], ["Ca", "2b", 0, 0, 0], ["Al", "2d", "2/3", "1/3", 0.25], ["F", "12i", 0.0311, 0.3769, 0.6434]]}}, "measured": ["Measured at an unlisted temperature: a = 5.007 Å and c = 9.642 Å (Crystallography Reports 38, 446, 1993; COD 9012618). The relaxed volume is 0.8% larger. In the measured cell, the relaxed fractional coordinates put every atom within 0.01 Å of its measured place."], "notes_on_the_results": {"notes": ["Relaxed LiCaAlF₆: space group P-31c, 18 atoms in the primitive cell, 11.73 Å³ per atom, 2.96 g/cm³", "Neighbours: Li has 6 F at 2.01 Å [LiF₆ octahedron, angles 76 to 96°]. Ca has 6 F at 2.29 Å [CaF₆ octahedron, angles 87 to 93°]. Al has 6 F at 1.81 Å [AlF₆ octahedron]. F has 1 Al at 1.81 Å, 1 Li at 2.01 Å and 1 Ca at 2.29 Å. The shortest Li–Al distance is 2.90 Å, Li–Ca 3.78 Å and Ca–Al 3.78 Å.", "Formation energy: −3.752 eV per atom, from bcc Li (space group Im-3m), fcc Ca (space group Fm-3m), fcc Al (space group Fm-3m) and F₂ molecules.", "Magnetism: no moments.", "r²SCAN had relaxed the crystal to 11.55 Å³ per atom.", "Band gap (PBE0): 10.89 eV, indirect, from a point near k = (0.33, 0.04, 0) to Γ. The least direct gap is 10.93 eV, at Γ. On this structure r²SCAN's gap is 8.72 eV, and its least direct gap is 8.75 eV. Here k is in the reciprocal axes of the conventional cell."]}, "run_times": {"this_calculation": ["r²SCAN single point, 4 runs (18 atoms): from 7 s (32 k-points) to 22 s (256 k-points) on 4 vCPUs (Intel Xeon), summing to 56 s.", "r²SCAN relaxation (18 atoms, 48 k-points, 5 steps): 11 s on 4 vCPUs (Intel Xeon).", "PBE0 relaxation (18 atoms, 32 k-points, 5 steps): 28 s on 16 vCPUs (AMD EPYC).", "r²SCAN single point with band energies, 2 runs (18 atoms, 48 k-points): 10 s (bands at 15 k-points) and 19 s (bands at 51 k-points) on 4 vCPUs (Intel Xeon).", "PBE0 single point with band energies (18 atoms, 32 k-points, bands at 1 k-point): 16 s on 16 vCPUs (AMD EPYC).", "Together these used 18 vCPU-minutes."]}}